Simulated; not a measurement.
{"material": "amorphous Ca₀.₉La₀.₁O₁.₀₅ on GaN", "family": "amorphous insulators on GaN and silicon carbide", "design": {"channel": "GaN", "host": "Ca", "guest": "La", "share": 0.1, "nitrogen": 0}, "what": "one periodic stack of amorphous Ca₀.₉La₀.₁O₁.₀₅ and GaN(0001), with two interfaces", "formula": "Ca50Ga120La6H18N120O68", "method": "Quenched from the melt with the learned potential PET-MAD, and partly relaxed in r²SCAN with the channel's inner planes held. The barriers use this stack's line-up, HSE06 edges for the channel, and dielectric-dependent PBE0 edges for the vibrating glass. The channel is two mirrored halves, whose backs are capped with hydrogen and face each other across a gap.", "check_against_measurements": {"summary": "Barriers for holes were compared with 18 photoemission values from three groups, mostly of simple oxides on GaN. A change of insulator within one group's values was 0.63 eV off, against 1.03 eV for predicting no change, but among the metal oxides alone it was hardly better than predicting no change. Barriers for electrons failed the same check (1.6 eV off, no better than no change), and oxynitrides, the interface's own dipole and the other properties are unchecked.", "properties": {"barrier for holes": {"bar": "missed, with an error in a change of 0.63 eV, where 0.5 was allowed and predicting no change gives 1.03", "least_change_taken_as_resolved": "0.65 eV"}}, "failed": {"barrier for electrons": "an error in a change of 1.63 eV, against a bar of 0.50 and 1.60 for predicting no change"}}, "known_limit": "Against 12 measured cases on GaN and SiC, ten of this method's conduction edges were within about 0.8 eV, as often high as low. MgO's was about 3 eV too low, and that of an oxide of Al and Ti 1.5 eV too high. So a change in the barrier for electrons between insulators was no better than predicting none.", "caveats": ["By our own rule, a cell is partly crystallised if its cations' strongest Bragg peak is over half a perfect crystal's. Glassy ones have 0.15 to 0.4 of it, and some lie between.", "The hybrid's gaps of these glasses can miss those of real films by about 2 eV either way. Silica's is 9.9 eV against a measured 8.9 (Afanas'ev and Stesmans, 2000), and MgO's barriers on GaN are 2.3 eV for holes and 0.1 for electrons, against a measured 1.2 and 2.8 (Supardan and colleagues, 2019)."], "caution": "Some of these results are doubtful; see the notes after them.", "quench_ps": 13.8, "partly_crystallised": false, "strongest_bragg_peak_of_the_cations": 0.48, "barriers_ev": {"electrons": 1.9, "holes": -0.344}, "r2scan_gap_at_one_k_point_ev": 0.594, "largest_force_left_ev_angstrom": 0.106, "structure_from_learned_potential": {"lattice_angstrom": [[9.567, 5.524, 0.0], [-9.567, 5.524, 0.0], [0.0, 0.0, 53.41]], "sites_fractional": [["Ga", 0.0017, 0.5004, 0.5184], ["Ga", 0.1782, 0.849, 0.5275], ["Ga", 0.9901, 0.9901, 0.5277], ["Ga", 0.182, 0.3301, 0.5273], ["Ga", 0.3229, 0.6561, 0.5272], ["Ga", 0.3349, 0.1673, 0.5189], ["Ga", 0.5113, 0.5145, 0.5277], ["Ga", 0.668, 0.8341, 0.5184], ["Ga", 0.5129, 0.9954, 0.5272], ["Ga", 0.6558, 0.323, 0.5274], ["Ga", 0.8471, 0.6625, 0.5276], ["Ga", 0.8445, 0.1815, 0.5273], ["N", 0.167, 0.6747, 0.5135], ["N", 0.3491, 0.0053, 0.5131], ["N", 0.1602, 0.1552, 0.5131], ["N", 0.3397, 0.5007, 0.514], ["N", 0.4932, 0.8216, 0.5129], ["N", 0.5003, 0.3412, 0.5136], ["N", 0.6823, 0.6717, 0.5133], ["N", 0.834, 0.0076, 0.5136], ["N", 0.6718, 0.167, 0.5141], ["N", 0.8267, 0.4884, 0.5131], ["N", 0.0052, 0.8338, 0.5142], ["N", 0.0164, 0.3385, 0.5131], ["Ga", 0.1688, 0.6699, 0.4764], ["Ga", 0.3352, 0.9988, 0.4763], ["Ga", 0.1639, 0.1652, 0.4763], ["Ga", 0.3342, 0.5001, 0.4775], ["Ga", 0.4971, 0.8319, 0.4762], ["Ga", 0.502, 0.3363, 0.4765], ["Ga", 0.6685, 0.6651, 0.4764], ["Ga", 0.8357, 0.0032, 0.4764], ["Ga", 0.6673, 0.1668, 0.4775], ["Ga", 0.8304, 0.4985, 0.4763], ["Ga", 0.0007, 0.8335, 0.4776], ["Ga", 0.002, 0.332, 0.4763], ["N", 0.0, 0.5, 0.4647], ["N", 0.1667, 0.8333, 0.4647], ["N", 0.0, 0.0, 0.4647], ["N", 0.1667, 0.3333, 0.4647], ["N", 0.3333, 0.6667, 0.4647], ["N", 0.3333, 0.1667, 0.4647], ["N", 0.5, 0.5, 0.4647], ["N", 0.6667, 0.8333, 0.4647], ["N", 0.5, 0.0, 0.4647], ["N", 0.6667, 0.3333, 0.4647], ["N", 0.8333, 0.6667, 0.4647], ["N", 0.8333, 0.1667, 0.4647], ["Ga", 0.0, 0.5, 0.4281], ["Ga", 0.1667, 0.8333, 0.4281], ["Ga", 0.0, 0.0, 0.4281], ["Ga", 0.1667, 0.3333, 0.4281], ["Ga", 0.3333, 0.6667, 0.4281], ["Ga", 0.3333, 0.1667, 0.4281], ["Ga", 0.5, 0.5, 0.4281], ["Ga", 0.6667, 0.8333, 0.4281], ["Ga", 0.5, 0.0, 0.4281], ["Ga", 0.6667, 0.3333, 0.4281], ["Ga", 0.8333, 0.6667, 0.4281], ["Ga", 0.8333, 0.1667, 0.4281], ["N", 0.1667, 0.6667, 0.4161], ["N", 0.3333, 1.0, 0.4161], ["N", 0.1667, 0.1667, 0.4161], ["N", 0.3333, 0.5, 0.4161], ["N", 0.5, 0.8333, 0.4161], ["N", 0.5, 0.3333, 0.4161], ["N", 0.6667, 0.6667, 0.4161], ["N", 0.8333, 1.0, 0.4161], ["N", 0.6667, 0.1667, 0.4161], ["N", 0.8333, 0.5, 0.4161], ["N", 0.0, 0.8333, 0.4161], ["N", 1.0, 0.3333, 0.4161], ["Ga", 0.1667, 0.6667, 0.3794], ["Ga", 0.3333, 1.0, 0.3794], ["Ga", 0.1667, 0.1667, 0.3794], ["Ga", 0.3333, 0.5, 0.3794], ["Ga", 0.5, 0.8333, 0.3794], ["Ga", 0.5, 0.3333, 0.3794], ["Ga", 0.6667, 0.6667, 0.3794], ["Ga", 0.8333, 1.0, 0.3794], ["Ga", 0.6667, 0.1667, 0.3794], ["Ga", 0.8333, 0.5, 0.3794], ["Ga", 0.0, 0.8333, 0.3794], ["Ga", 1.0, 0.3333, 0.3794], ["N", 0.0, 0.5, 0.3675], ["N", 0.1667, 0.8333, 0.3675], ["N", 0.0, 0.0, 0.3675], ["N", 0.1667, 0.3333, 0.3675], ["N", 0.3333, 0.6667, 0.3675], ["N", 0.3333, 0.1667, 0.3675], ["N", 0.5, 0.5, 0.3675], ["N", 0.6667, 0.8333, 0.3675], ["N", 0.5, 0.0, 0.3675], ["N", 0.6667, 0.3333, 0.3675], ["N", 0.8333, 0.6667, 0.3675], ["N", 0.8333, 0.1667, 0.3675], ["Ga", 0.0, 0.5, 0.3308], ["Ga", 0.1667, 0.8333, 0.3308], ["Ga", 0.0, 0.0, 0.3308], ["Ga", 0.1667, 0.3333, 0.3308], ["Ga", 0.3333, 0.6667, 0.3308], ["Ga", 0.3333, 0.1667, 0.3308], ["Ga", 0.5, 0.5, 0.3308], ["Ga", 0.6667, 0.8333, 0.3308], ["Ga", 0.5, 0.0, 0.3308], ["Ga", 0.6667, 0.3333, 0.3308], ["Ga", 0.8333, 0.6667, 0.3308], ["Ga", 0.8333, 0.1667, 0.3308], ["N", 0.1667, 0.6667, 0.3188], ["N", 0.3333, 1.0, 0.3188], ["N", 0.1667, 0.1667, 0.3188], ["N", 0.3333, 0.5, 0.3188], ["N", 0.5, 0.8333, 0.3188], ["N", 0.5, 0.3333, 0.3188], ["N", 0.6667, 0.6667, 0.3188], ["N", 0.8333, 1.0, 0.3188], ["N", 0.6667, 0.1667, 0.3188], ["N", 0.8333, 0.5, 0.3188], ["N", 0.0, 0.8333, 0.3188], ["N", 1.0, 0.3333, 0.3188], ["H", 0.3333, 1.0, 0.2997], ["H", 0.1667, 0.1667, 0.2997], ["H", 0.3333, 0.5, 0.2997], ["H", 0.5, 0.8333, 0.2997], ["H", 0.6667, 0.6667, 0.2997], ["H", 0.6667, 0.1667, 0.2997], ["H", 0.8333, 0.5, 0.2997], ["H", 0.0, 0.8333, 0.2997], ["H", 1.0, 0.3333, 0.2997], ["Ga", 0.9905, 0.4936, 0.998], ["Ga", 0.1668, 0.829, 0.998], ["Ga", 0.0135, 0.0024, 0.9978], ["Ga", 0.1706, 0.3415, 0.9981], ["Ga", 0.3336, 0.6671, 0.999], ["Ga", 0.3362, 0.1615, 0.9987], ["Ga", 0.5006, 0.4979, 0.9989], ["Ga", 0.6601, 0.8282, 0.0107], ["Ga", 0.5105, 0.0074, 0.9984], ["Ga", 0.6699, 0.337, 0.0072], ["Ga", 0.8305, 0.6769, 0.9995], ["Ga", 0.8412, 0.1638, 0.9991], ["N", 0.1619, 0.6598, 0.0106], ["N", 0.3367, 0.9949, 0.0113], ["N", 0.1716, 0.1718, 0.0105], ["N", 0.3373, 0.5028, 0.0117], ["N", 0.4972, 0.8366, 0.0131], ["N", 0.499, 0.3306, 0.0123], ["N", 0.6617, 0.6615, 0.0138], ["N", 0.8364, 0.9932, 0.0115], ["N", 0.6766, 0.1716, 0.0122], ["N", 0.8329, 0.5091, 0.0123], ["N", 0.0047, 0.8357, 0.0116], ["N", 0.0004, 0.333, 0.0116], ["Ga", 0.1657, 0.666, 0.0475], ["Ga", 0.333, 0.9988, 0.0478], ["Ga", 0.1676, 0.168, 0.0476], ["Ga", 0.3334, 0.5003, 0.048], ["Ga", 0.4955, 0.8334, 0.0498], ["Ga", 0.4974, 0.3325, 0.0492], ["Ga", 0.6662, 0.6624, 0.0501], ["Ga", 0.8377, 0.0025, 0.0492], ["Ga", 0.6676, 0.1651, 0.0492], ["Ga", 0.8362, 0.5033, 0.0492], ["Ga", 0.0017, 0.8344, 0.048], ["Ga", 0.0011, 0.3344, 0.048], ["N", 0.0, 0.5, 0.0606], ["N", 0.1667, 0.8333, 0.0606], ["N", 0.0, 0.0, 0.0606], ["N", 0.1667, 0.3333, 0.0606], ["N", 0.3333, 0.6667, 0.0606], ["N", 0.3333, 0.1667, 0.0606], ["N", 0.5, 0.5, 0.0606], ["N", 0.6667, 0.8333, 0.0606], ["N", 0.5, 0.0, 0.0606], ["N", 0.6667, 0.3333, 0.0606], ["N", 0.8333, 0.6667, 0.0606], ["N", 0.8333, 0.1667, 0.0606], ["Ga", 0.0, 0.5, 0.0973], ["Ga", 0.1667, 0.8333, 0.0973], ["Ga", 0.0, 0.0, 0.0973], ["Ga", 0.1667, 0.3333, 0.0973], ["Ga", 0.3333, 0.6667, 0.0973], ["Ga", 0.3333, 0.1667, 0.0973], ["Ga", 0.5, 0.5, 0.0973], ["Ga", 0.6667, 0.8333, 0.0973], ["Ga", 0.5, 0.0, 0.0973], ["Ga", 0.6667, 0.3333, 0.0973], ["Ga", 0.8333, 0.6667, 0.0973], ["Ga", 0.8333, 0.1667, 0.0973], ["N", 0.1667, 0.6667, 0.1092], ["N", 0.3333, 1.0, 0.1092], ["N", 0.1667, 0.1667, 0.1092], ["N", 0.3333, 0.5, 0.1092], ["N", 0.5, 0.8333, 0.1092], ["N", 0.5, 0.3333, 0.1092], ["N", 0.6667, 0.6667, 0.1092], ["N", 0.8333, 1.0, 0.1092], ["N", 0.6667, 0.1667, 0.1092], ["N", 0.8333, 0.5, 0.1092], ["N", 0.0, 0.8333, 0.1092], ["N", 1.0, 0.3333, 0.1092], ["Ga", 0.1667, 0.6667, 0.1459], ["Ga", 0.3333, 1.0, 0.1459], ["Ga", 0.1667, 0.1667, 0.1459], ["Ga", 0.3333, 0.5, 0.1459], ["Ga", 0.5, 0.8333, 0.1459], ["Ga", 0.5, 0.3333, 0.1459], ["Ga", 0.6667, 0.6667, 0.1459], ["Ga", 0.8333, 1.0, 0.1459], ["Ga", 0.6667, 0.1667, 0.1459], ["Ga", 0.8333, 0.5, 0.1459], ["Ga", 0.0, 0.8333, 0.1459], ["Ga", 1.0, 0.3333, 0.1459], ["N", 0.0, 0.5, 0.1579], ["N", 0.1667, 0.8333, 0.1579], ["N", 0.0, 0.0, 0.1579], ["N", 0.1667, 0.3333, 0.1579], ["N", 0.3333, 0.6667, 0.1579], ["N", 0.3333, 0.1667, 0.1579], ["N", 0.5, 0.5, 0.1579], ["N", 0.6667, 0.8333, 0.1579], ["N", 0.5, 0.0, 0.1579], ["N", 0.6667, 0.3333, 0.1579], ["N", 0.8333, 0.6667, 0.1579], ["N", 0.8333, 0.1667, 0.1579], ["Ga", 0.0, 0.5, 0.1945], ["Ga", 0.1667, 0.8333, 0.1945], ["Ga", 0.0, 0.0, 0.1945], ["Ga", 0.1667, 0.3333, 0.1945], ["Ga", 0.3333, 0.6667, 0.1945], ["Ga", 0.3333, 0.1667, 0.1945], ["Ga", 0.5, 0.5, 0.1945], ["Ga", 0.6667, 0.8333, 0.1945], ["Ga", 0.5, 0.0, 0.1945], ["Ga", 0.6667, 0.3333, 0.1945], ["Ga", 0.8333, 0.6667, 0.1945], ["Ga", 0.8333, 0.1667, 0.1945], ["N", 0.1667, 0.6667, 0.2065], ["N", 0.3333, 1.0, 0.2065], ["N", 0.1667, 0.1667, 0.2065], ["N", 0.3333, 0.5, 0.2065], ["N", 0.5, 0.8333, 0.2065], ["N", 0.5, 0.3333, 0.2065], ["N", 0.6667, 0.6667, 0.2065], ["N", 0.8333, 1.0, 0.2065], ["N", 0.6667, 0.1667, 0.2065], ["N", 0.8333, 0.5, 0.2065], ["N", 0.0, 0.8333, 0.2065], ["N", 1.0, 0.3333, 0.2065], ["H", 0.3333, 1.0, 0.2256], ["H", 0.1667, 0.1667, 0.2256], ["H", 0.3333, 0.5, 0.2256], ["H", 0.5, 0.8333, 0.2256], ["H", 0.6667, 0.6667, 0.2256], ["H", 0.6667, 0.1667, 0.2256], ["H", 0.8333, 0.5, 0.2256], ["H", 0.0, 0.8333, 0.2256], ["H", 1.0, 0.3333, 0.2256], ["Ca", 0.1911, 0.0096, 0.9392], ["Ca", 0.627, 0.8905, 0.8031], ["La", 0.2241, 0.7249, 0.6895], ["O", 0.3943, 0.3737, 0.7424], ["Ca", 0.3703, 0.8769, 0.9467], ["Ca", 0.4858, 0.8564, 0.738], ["O", 0.5014, 0.287, 0.7968], ["O", 0.8566, 0.9716, 0.7989], ["O", 0.6261, 0.2805, 0.9169], ["O", 0.5943, 0.2861, 0.5602], ["O", 0.1384, 0.4383, 0.777], ["Ca", 0.9807, 0.6022, 0.8403], ["O", 0.9372, 0.216, 0.7347], ["Ca", 0.092, 0.15, 0.723], ["Ca", 0.904, 0.2622, 0.6292], ["O", 0.4229, 0.1513, 0.8531], ["O", 0.4746, 0.0632, 0.6088], ["O", 0.5155, 0.4908, 0.9654], ["Ca", 0.0964, 0.4557, 0.7342], ["O", 0.8079, 0.3838, 0.6083], ["Ca", 0.4455, 0.1084, 0.701], ["O", 0.2579, 0.3818, 0.8449], ["O", 0.3087, 0.6443, 0.7224], ["O", 0.3042, 0.9322, 0.9109], ["La", 0.005, 0.8876, 0.7922], ["Ca", 0.0235, 0.8297, 0.5833], ["O", 0.9804, 0.6704, 0.8035], ["Ca", 0.7887, 0.9027, 0.9592], ["Ca", 0.0292, 0.4958, 0.581], ["Ca", 0.5855, 0.14, 0.7808], ["Ca", 0.8238, 0.4429, 0.6856], ["O", 0.3543, 0.824, 0.652], ["Ca", 0.3541, 0.4975, 0.5833], ["O", 0.1552, 0.8177, 0.9634], ["O", 0.2255, 0.2977, 0.5591], ["O", 0.0162, 0.0074, 0.9624], ["O", 0.5512, 0.9599, 0.559], ["Ca", 0.6817, 0.1604, 0.5823], ["Ca", 0.617, 0.6312, 0.6375], ["Ca", 0.5621, 0.9124, 0.6311], ["O", 0.0225, 0.16, 0.6531], ["O", 0.8556, 0.1307, 0.966], ["O", 0.94, 0.2852, 0.9174], ["Ca", 0.0796, 0.3659, 0.6734], ["Ca", 0.7739, 0.857, 0.7473], ["Ca", 0.5963, 0.3712, 0.748], ["O", 0.8995, 0.7455, 0.7553], ["O", 0.2119, 0.7095, 0.8482], ["O", 0.2623, 0.6168, 0.5599], ["O", 0.674, 0.0015, 0.7633], ["Ca", 0.6874, 0.8178, 0.5816], ["O", 0.8022, 0.7338, 0.6082], ["O", 0.5642, 0.0405, 0.818], ["La", 0.4187, 0.5162, 0.7071], ["Ca", 0.9329, 0.5642, 0.7673], ["Ca", 0.3458, 0.8248, 0.5814], ["O", 0.2247, 0.9165, 0.5598], ["O", 0.0035, 0.599, 0.9096], ["Ca", 0.2552, 0.5527, 0.8213], ["O", 0.5623, 0.0286, 0.9656], ["O", 0.352, 0.1449, 0.9654], ["O", 0.4649, 0.3705, 0.6089], ["La", 0.7838, 0.0194, 0.685], ["Ca", 0.7215, 0.1889, 0.7308], ["Ca", 0.9452, 0.6577, 0.9461], ["O", 0.4772, 0.7207, 0.6065], ["Ca", 0.2492, 0.612, 0.6315], ["Ca", 0.4806, 0.3172, 0.941], ["Ca", 0.59, 0.2985, 0.6351], ["Ca", 0.0513, 0.201, 0.941], ["O", 0.5605, 0.6918, 0.7377], ["O", 0.2311, 0.0275, 0.8065], ["O", 0.2741, 0.5594, 0.9087], ["O", 0.7055, 0.8555, 0.6536], ["O", 0.8119, 0.7187, 0.9671], ["O", 0.9015, 0.9412, 0.7111], ["Ca", 0.4216, 0.1448, 0.8933], ["Ca", 0.3415, 0.943, 0.8308], ["O", 0.7782, 0.335, 0.7659], ["Ca", 0.0214, 0.1719, 0.5807], ["O", 0.9255, 0.464, 0.9654], ["O", 0.8163, 0.4008, 0.8537], ["O", 0.2135, 0.911, 0.7024], ["O", 0.387, 0.1731, 0.658], ["Ca", 0.2893, 0.9693, 0.6356], ["O", 0.0864, 0.0961, 0.7634], ["O", 0.2779, 0.2351, 0.915], ["O", 0.4432, 0.6788, 0.7998], ["O", 0.8863, 0.6285, 0.5594], ["O", 0.1875, 0.3647, 0.707], ["O", 0.1234, 0.7016, 0.6052], ["O", 0.1765, 0.3795, 0.9643], ["O", 0.3626, 0.6954, 0.9654], ["Ca", 0.6273, 0.2596, 0.8319], ["O", 0.001, 0.5839, 0.7166], ["O", 0.7221, 0.5122, 0.6538], ["O", 0.5559, 0.5785, 0.5603], ["O", 0.3287, 0.4855, 0.6589], ["O", 0.8323, 0.2471, 0.6707], ["O", 0.121, 0.3904, 0.6074], ["Ca", 0.2281, 0.3713, 0.8852], ["Ca", 0.9926, 0.7935, 0.7173], ["Ca", 0.3172, 0.163, 0.7688], ["Ca", 0.2175, 0.7177, 0.8904], ["Ca", 0.92, 0.5905, 0.6307], ["Ca", 0.684, 0.4952, 0.5823], ["O", 0.5854, 0.9943, 0.7052], ["Ca", 0.8334, 0.3865, 0.8939], ["Ca", 0.9076, 0.9573, 0.6296], ["O", 0.644, 0.3231, 0.7107], ["La", 0.2628, 0.2674, 0.6391], ["Ca", 0.3723, 0.5354, 0.9443], ["La", 0.9461, 0.1912, 0.777], ["O", 0.7936, 0.0502, 0.6073], ["O", 0.057, 0.5523, 0.6596], ["Ca", 0.3318, 0.2408, 0.8266], ["Ca", 0.3856, 0.5448, 0.7667], ["O", 0.4625, 0.114, 0.7465], ["Ca", 0.3666, 0.1596, 0.5829], ["Ca", 0.086, 0.4899, 0.9354], ["O", 0.1522, 0.0494, 0.6112], ["O", 0.8886, 0.2475, 0.5596], ["Ca", 0.7492, 0.2264, 0.9456], ["O", 0.9349, 0.9575, 0.5608]]}, "structure_after_r2scan": {"lattice_angstrom": [[9.567, 5.524, 0.0], [-9.567, 5.524, 0.0], [0.0, 0.0, 53.41]], "sites_fractional": [["Ga", 0.0003, 0.5001, 0.5194], ["Ga", 0.1713, 0.8489, 0.5274], ["Ga", 0.9864, 0.9917, 0.5277], ["Ga", 0.1767, 0.3285, 0.5275], ["Ga", 0.3187, 0.6571, 0.5275], ["Ga", 0.3335, 0.1669, 0.52], ["Ga", 0.5047, 0.5142, 0.5276], ["Ga", 0.6663, 0.8334, 0.5195], ["Ga", 0.5074, 0.994, 0.5274], ["Ga", 0.6515, 0.3243, 0.5275], ["Ga", 0.841, 0.6619, 0.5276], ["Ga", 0.8382, 0.1811, 0.5274], ["N", 0.1632, 0.6755, 0.5133], ["N", 0.3446, 0.004, 0.5131], ["N", 0.1591, 0.1555, 0.5133], ["N", 0.3334, 0.5002, 0.514], ["N", 0.4916, 0.8215, 0.5132], ["N", 0.4962, 0.3417, 0.5132], ["N", 0.6773, 0.6703, 0.5133], ["N", 0.8297, 0.008, 0.5133], ["N", 0.6659, 0.1666, 0.5141], ["N", 0.8254, 0.4888, 0.5134], ["N", 0.9991, 0.8334, 0.5141], ["N", 0.0119, 0.3371, 0.5132], ["Ga", 0.1681, 0.6698, 0.4767], ["Ga", 0.335, 0.9991, 0.4767], ["Ga", 0.164, 0.1651, 0.4768], ["Ga", 0.3334, 0.5, 0.4777], ["Ga", 0.4971, 0.8317, 0.4767], ["Ga", 0.5011, 0.3362, 0.4767], ["Ga", 0.6682, 0.6654, 0.4767], ["Ga", 0.8347, 0.0029, 0.4767], ["Ga", 0.6665, 0.1667, 0.4778], ["Ga", 0.8304, 0.4985, 0.4768], ["Ga", 0.9999, 0.8334, 0.4778], ["Ga", 0.0018, 0.3321, 0.4767], ["N", 0.0, 0.5, 0.4647], ["N", 0.1667, 0.8333, 0.4647], ["N", 0.0, 0.0, 0.4647], ["N", 0.1667, 0.3333, 0.4647], ["N", 0.3333, 0.6667, 0.4647], ["N", 0.3333, 0.1667, 0.4647], ["N", 0.5, 0.5, 0.4647], ["N", 0.6667, 0.8333, 0.4647], ["N", 0.5, 0.0, 0.4647], ["N", 0.6667, 0.3333, 0.4647], ["N", 0.8333, 0.6667, 0.4647], ["N", 0.8333, 0.1667, 0.4647], ["Ga", 0.0, 0.5, 0.4281], ["Ga", 0.1667, 0.8333, 0.4281], ["Ga", 0.0, 0.0, 0.4281], ["Ga", 0.1667, 0.3333, 0.4281], ["Ga", 0.3333, 0.6667, 0.4281], ["Ga", 0.3333, 0.1667, 0.4281], ["Ga", 0.5, 0.5, 0.4281], ["Ga", 0.6667, 0.8333, 0.4281], ["Ga", 0.5, 0.0, 0.4281], ["Ga", 0.6667, 0.3333, 0.4281], ["Ga", 0.8333, 0.6667, 0.4281], ["Ga", 0.8333, 0.1667, 0.4281], ["N", 0.1667, 0.6667, 0.4161], ["N", 0.3333, 1.0, 0.4161], ["N", 0.1667, 0.1667, 0.4161], ["N", 0.3333, 0.5, 0.4161], ["N", 0.5, 0.8333, 0.4161], ["N", 0.5, 0.3333, 0.4161], ["N", 0.6667, 0.6667, 0.4161], ["N", 0.8333, 1.0, 0.4161], ["N", 0.6667, 0.1667, 0.4161], ["N", 0.8333, 0.5, 0.4161], ["N", 0.0, 0.8333, 0.4161], ["N", 1.0, 0.3333, 0.4161], ["Ga", 0.1667, 0.6667, 0.3794], ["Ga", 0.3333, 1.0, 0.3794], ["Ga", 0.1667, 0.1667, 0.3794], ["Ga", 0.3333, 0.5, 0.3794], ["Ga", 0.5, 0.8333, 0.3794], ["Ga", 0.5, 0.3333, 0.3794], ["Ga", 0.6667, 0.6667, 0.3794], ["Ga", 0.8333, 1.0, 0.3794], ["Ga", 0.6667, 0.1667, 0.3794], ["Ga", 0.8333, 0.5, 0.3794], ["Ga", 0.0, 0.8333, 0.3794], ["Ga", 1.0, 0.3333, 0.3794], ["N", 0.0, 0.5, 0.3675], ["N", 0.1667, 0.8333, 0.3675], ["N", 0.0, 0.0, 0.3675], ["N", 0.1667, 0.3333, 0.3675], ["N", 0.3333, 0.6667, 0.3675], ["N", 0.3333, 0.1667, 0.3675], ["N", 0.5, 0.5, 0.3675], ["N", 0.6667, 0.8333, 0.3675], ["N", 0.5, 0.0, 0.3675], ["N", 0.6667, 0.3333, 0.3675], ["N", 0.8333, 0.6667, 0.3675], ["N", 0.8333, 0.1667, 0.3675], ["Ga", 0.0, 0.5, 0.3308], ["Ga", 0.1667, 0.8333, 0.3308], ["Ga", 0.0, 0.0, 0.3308], ["Ga", 0.1667, 0.3333, 0.3308], ["Ga", 0.3333, 0.6667, 0.3308], ["Ga", 0.3333, 0.1667, 0.3308], ["Ga", 0.5, 0.5, 0.3308], ["Ga", 0.6667, 0.8333, 0.3308], ["Ga", 0.5, 0.0, 0.3308], ["Ga", 0.6667, 0.3333, 0.3308], ["Ga", 0.8333, 0.6667, 0.3308], ["Ga", 0.8333, 0.1667, 0.3308], ["N", 0.1667, 0.6667, 0.3188], ["N", 0.3333, 1.0, 0.3188], ["N", 0.1667, 0.1667, 0.3188], ["N", 0.3333, 0.5, 0.3188], ["N", 0.5, 0.8333, 0.3188], ["N", 0.5, 0.3333, 0.3188], ["N", 0.6667, 0.6667, 0.3188], ["N", 0.8333, 1.0, 0.3188], ["N", 0.6667, 0.1667, 0.3188], ["N", 0.8333, 0.5, 0.3188], ["N", 0.0, 0.8333, 0.3188], ["N", 1.0, 0.3333, 0.3188], ["H", 0.3333, 1.0, 0.2997], ["H", 0.1667, 0.1667, 0.2997], ["H", 0.3333, 0.5, 0.2997], ["H", 0.5, 0.8333, 0.2997], ["H", 0.6667, 0.6667, 0.2997], ["H", 0.6667, 0.1667, 0.2997], ["H", 0.8333, 0.5, 0.2997], ["H", 0.0, 0.8333, 0.2997], ["H", 1.0, 0.3333, 0.2997], ["Ga", 0.9877, 0.4931, 0.998], ["Ga", 0.1648, 0.828, 0.998], ["Ga", 0.011, 0.0026, 0.9979], ["Ga", 0.1686, 0.3432, 0.9981], ["Ga", 0.3332, 0.6674, 0.9988], ["Ga", 0.3351, 0.1613, 0.9988], ["Ga", 0.4983, 0.4982, 0.9986], ["Ga", 0.6587, 0.8279, 0.0106], ["Ga", 0.5081, 0.006, 0.9978], ["Ga", 0.6699, 0.3387, 0.0066], ["Ga", 0.8281, 0.6782, 0.9998], ["Ga", 0.8393, 0.165, 0.9987], ["N", 0.1606, 0.6591, 0.0106], ["N", 0.335, 0.9941, 0.0113], ["N", 0.1705, 0.1727, 0.0104], ["N", 0.3358, 0.503, 0.0118], ["N", 0.4966, 0.837, 0.0132], ["N", 0.4985, 0.3313, 0.0122], ["N", 0.6591, 0.661, 0.014], ["N", 0.8348, 0.9942, 0.0115], ["N", 0.6742, 0.1716, 0.0118], ["N", 0.8322, 0.5108, 0.0125], ["N", 0.0037, 0.8364, 0.0118], ["N", 0.9981, 0.3332, 0.0117], ["Ga", 0.1654, 0.6657, 0.0474], ["Ga", 0.3329, 0.9985, 0.0476], ["Ga", 0.1675, 0.1684, 0.0475], ["Ga", 0.3333, 0.5003, 0.0479], ["Ga", 0.4952, 0.8335, 0.0496], ["Ga", 0.4975, 0.3327, 0.0489], ["Ga", 0.6658, 0.6623, 0.0501], ["Ga", 0.8375, 0.0026, 0.049], ["Ga", 0.6674, 0.1652, 0.0488], ["Ga", 0.8359, 0.5034, 0.0491], ["Ga", 0.0017, 0.8345, 0.048], ["Ga", 0.0008, 0.3344, 0.0479], ["N", 0.0, 0.5, 0.0606], ["N", 0.1667, 0.8333, 0.0606], ["N", 0.0, 0.0, 0.0606], ["N", 0.1667, 0.3333, 0.0606], ["N", 0.3333, 0.6667, 0.0606], ["N", 0.3333, 0.1667, 0.0606], ["N", 0.5, 0.5, 0.0606], ["N", 0.6667, 0.8333, 0.0606], ["N", 0.5, 0.0, 0.0606], ["N", 0.6667, 0.3333, 0.0606], ["N", 0.8333, 0.6667, 0.0606], ["N", 0.8333, 0.1667, 0.0606], ["Ga", 0.0, 0.5, 0.0973], ["Ga", 0.1667, 0.8333, 0.0973], ["Ga", 0.0, 0.0, 0.0973], ["Ga", 0.1667, 0.3333, 0.0973], ["Ga", 0.3333, 0.6667, 0.0973], ["Ga", 0.3333, 0.1667, 0.0973], ["Ga", 0.5, 0.5, 0.0973], ["Ga", 0.6667, 0.8333, 0.0973], ["Ga", 0.5, 0.0, 0.0973], ["Ga", 0.6667, 0.3333, 0.0973], ["Ga", 0.8333, 0.6667, 0.0973], ["Ga", 0.8333, 0.1667, 0.0973], ["N", 0.1667, 0.6667, 0.1092], ["N", 0.3333, 1.0, 0.1092], ["N", 0.1667, 0.1667, 0.1092], ["N", 0.3333, 0.5, 0.1092], ["N", 0.5, 0.8333, 0.1092], ["N", 0.5, 0.3333, 0.1092], ["N", 0.6667, 0.6667, 0.1092], ["N", 0.8333, 1.0, 0.1092], ["N", 0.6667, 0.1667, 0.1092], ["N", 0.8333, 0.5, 0.1092], ["N", 0.0, 0.8333, 0.1092], ["N", 1.0, 0.3333, 0.1092], ["Ga", 0.1667, 0.6667, 0.1459], ["Ga", 0.3333, 1.0, 0.1459], ["Ga", 0.1667, 0.1667, 0.1459], ["Ga", 0.3333, 0.5, 0.1459], ["Ga", 0.5, 0.8333, 0.1459], ["Ga", 0.5, 0.3333, 0.1459], ["Ga", 0.6667, 0.6667, 0.1459], ["Ga", 0.8333, 1.0, 0.1459], ["Ga", 0.6667, 0.1667, 0.1459], ["Ga", 0.8333, 0.5, 0.1459], ["Ga", 0.0, 0.8333, 0.1459], ["Ga", 1.0, 0.3333, 0.1459], ["N", 0.0, 0.5, 0.1579], ["N", 0.1667, 0.8333, 0.1579], ["N", 0.0, 0.0, 0.1579], ["N", 0.1667, 0.3333, 0.1579], ["N", 0.3333, 0.6667, 0.1579], ["N", 0.3333, 0.1667, 0.1579], ["N", 0.5, 0.5, 0.1579], ["N", 0.6667, 0.8333, 0.1579], ["N", 0.5, 0.0, 0.1579], ["N", 0.6667, 0.3333, 0.1579], ["N", 0.8333, 0.6667, 0.1579], ["N", 0.8333, 0.1667, 0.1579], ["Ga", 0.0, 0.5, 0.1945], ["Ga", 0.1667, 0.8333, 0.1945], ["Ga", 0.0, 0.0, 0.1945], ["Ga", 0.1667, 0.3333, 0.1945], ["Ga", 0.3333, 0.6667, 0.1945], ["Ga", 0.3333, 0.1667, 0.1945], ["Ga", 0.5, 0.5, 0.1945], ["Ga", 0.6667, 0.8333, 0.1945], ["Ga", 0.5, 0.0, 0.1945], ["Ga", 0.6667, 0.3333, 0.1945], ["Ga", 0.8333, 0.6667, 0.1945], ["Ga", 0.8333, 0.1667, 0.1945], ["N", 0.1667, 0.6667, 0.2065], ["N", 0.3333, 1.0, 0.2065], ["N", 0.1667, 0.1667, 0.2065], ["N", 0.3333, 0.5, 0.2065], ["N", 0.5, 0.8333, 0.2065], ["N", 0.5, 0.3333, 0.2065], ["N", 0.6667, 0.6667, 0.2065], ["N", 0.8333, 1.0, 0.2065], ["N", 0.6667, 0.1667, 0.2065], ["N", 0.8333, 0.5, 0.2065], ["N", 0.0, 0.8333, 0.2065], ["N", 1.0, 0.3333, 0.2065], ["H", 0.3333, 1.0, 0.2256], ["H", 0.1667, 0.1667, 0.2256], ["H", 0.3333, 0.5, 0.2256], ["H", 0.5, 0.8333, 0.2256], ["H", 0.6667, 0.6667, 0.2256], ["H", 0.6667, 0.1667, 0.2256], ["H", 0.8333, 0.5, 0.2256], ["H", 0.0, 0.8333, 0.2256], ["H", 1.0, 0.3333, 0.2256], ["Ca", 0.1852, 0.0089, 0.9402], ["Ca", 0.5553, 0.8952, 0.8019], ["La", 0.1726, 0.7259, 0.6884], ["O", 0.3398, 0.393, 0.7451], ["Ca", 0.3639, 0.8712, 0.9455], ["Ca", 0.4287, 0.8611, 0.7379], ["O", 0.4426, 0.2978, 0.8001], ["O", 0.7771, 0.9532, 0.7941], ["O", 0.6139, 0.2733, 0.9175], ["O", 0.5788, 0.2891, 0.5595], ["O", 0.0467, 0.4517, 0.7767], ["Ca", 0.9238, 0.6267, 0.846], ["O", 0.8632, 0.2148, 0.7329], ["Ca", 0.0266, 0.1525, 0.7244], ["Ca", 0.8727, 0.2629, 0.6288], ["O", 0.3692, 0.1608, 0.8549], ["O", 0.4463, 0.0648, 0.6085], ["O", 0.5071, 0.4902, 0.9651], ["Ca", 0.0223, 0.4596, 0.7328], ["O", 0.7835, 0.3869, 0.6065], ["Ca", 0.3842, 0.1165, 0.7001], ["O", 0.1979, 0.3921, 0.8469], ["O", 0.245, 0.646, 0.7252], ["O", 0.287, 0.9319, 0.9115], ["La", 0.9496, 0.8968, 0.7923], ["Ca", 0.0001, 0.8337, 0.5835], ["O", 0.9164, 0.685, 0.8092], ["Ca", 0.7824, 0.9069, 0.9595], ["Ca", 0.0007, 0.4957, 0.5815], ["Ca", 0.513, 0.1496, 0.7818], ["Ca", 0.7688, 0.4386, 0.6842], ["O", 0.3157, 0.824, 0.6514], ["Ca", 0.3349, 0.5002, 0.5836], ["O", 0.1489, 0.8118, 0.9636], ["O", 0.2122, 0.2943, 0.5596], ["O", 0.0111, 0.0078, 0.963], ["O", 0.5356, 0.9568, 0.5596], ["Ca", 0.6586, 0.1623, 0.5822], ["Ca", 0.5887, 0.6366, 0.6378], ["Ca", 0.5265, 0.9149, 0.6321], ["O", 0.9921, 0.1686, 0.6524], ["O", 0.8525, 0.1342, 0.9656], ["O", 0.9456, 0.288, 0.9153], ["Ca", 0.0303, 0.3629, 0.6737], ["Ca", 0.72, 0.8536, 0.7497], ["Ca", 0.5465, 0.3924, 0.7471], ["O", 0.8595, 0.7458, 0.757], ["O", 0.1576, 0.7184, 0.8501], ["O", 0.2477, 0.6191, 0.5594], ["O", 0.6025, 0.0159, 0.7639], ["Ca", 0.6613, 0.8294, 0.5833], ["O", 0.7788, 0.7414, 0.6088], ["O", 0.5074, 0.0522, 0.8193], ["La", 0.3582, 0.521, 0.7087], ["Ca", 0.8847, 0.5586, 0.7757], ["Ca", 0.3223, 0.8266, 0.582], ["O", 0.2063, 0.9199, 0.5594], ["O", 0.9798, 0.5937, 0.9103], ["Ca", 0.1869, 0.5618, 0.8231], ["O", 0.5579, 0.0214, 0.965], ["O", 0.3526, 0.1421, 0.9659], ["O", 0.4359, 0.3742, 0.6082], ["La", 0.7246, 0.0196, 0.6872], ["Ca", 0.6472, 0.1922, 0.7317], ["Ca", 0.9324, 0.6557, 0.9467], ["O", 0.4514, 0.7231, 0.607], ["Ca", 0.2168, 0.6108, 0.632], ["Ca", 0.4712, 0.3156, 0.9411], ["Ca", 0.5559, 0.2944, 0.6348], ["Ca", 0.0523, 0.2037, 0.9409], ["O", 0.507, 0.7048, 0.7384], ["O", 0.1706, 0.0391, 0.8085], ["O", 0.2582, 0.5684, 0.9099], ["O", 0.6698, 0.8613, 0.6546], ["O", 0.8047, 0.7223, 0.9678], ["O", 0.8442, 0.94, 0.7132], ["Ca", 0.3987, 0.1457, 0.8935], ["Ca", 0.2831, 0.9524, 0.8313], ["O", 0.7146, 0.3386, 0.7674], ["Ca", 0.0034, 0.1715, 0.5818], ["O", 0.9117, 0.4591, 0.966], ["O", 0.7659, 0.413, 0.8558], ["O", 0.1576, 0.9111, 0.6995], ["O", 0.3516, 0.1747, 0.6573], ["Ca", 0.2562, 0.9726, 0.6351], ["O", 0.0264, 0.1149, 0.765], ["O", 0.2614, 0.2344, 0.9181], ["O", 0.3594, 0.6932, 0.7989], ["O", 0.8686, 0.6279, 0.56], ["O", 0.1275, 0.3677, 0.7087], ["O", 0.0975, 0.7039, 0.6043], ["O", 0.169, 0.3844, 0.9647], ["O", 0.3659, 0.6976, 0.9656], ["Ca", 0.574, 0.2734, 0.833], ["O", 0.9479, 0.5887, 0.7103], ["O", 0.6881, 0.5117, 0.6513], ["O", 0.5384, 0.5817, 0.5598], ["O", 0.285, 0.4854, 0.6609], ["O", 0.7767, 0.2402, 0.668], ["O", 0.1, 0.3905, 0.6069], ["Ca", 0.1795, 0.3699, 0.8863], ["Ca", 0.9408, 0.7927, 0.7177], ["Ca", 0.2609, 0.1929, 0.77], ["Ca", 0.193, 0.7205, 0.8905], ["Ca", 0.8899, 0.5928, 0.6299], ["Ca", 0.6621, 0.4972, 0.5827], ["O", 0.5232, 0.0008, 0.7053], ["Ca", 0.8136, 0.3813, 0.893], ["Ca", 0.8745, 0.9602, 0.6318], ["O", 0.5871, 0.335, 0.7098], ["La", 0.2291, 0.275, 0.6393], ["Ca", 0.3631, 0.5342, 0.9433], ["La", 0.865, 0.1921, 0.7756], ["O", 0.7677, 0.0502, 0.6065], ["O", 0.0206, 0.5473, 0.657], ["Ca", 0.2741, 0.2496, 0.8286], ["Ca", 0.3056, 0.5621, 0.7655], ["O", 0.4021, 0.1415, 0.7466], ["Ca", 0.3341, 0.1662, 0.5836], ["Ca", 0.0716, 0.4898, 0.9354], ["O", 0.1245, 0.0574, 0.6098], ["O", 0.8721, 0.2497, 0.5594], ["Ca", 0.7387, 0.2209, 0.9449], ["O", 0.9223, 0.9618, 0.5599]]}, "definitions": "The barrier for holes is the channel's valence edge less the insulator's, and that for electrons is the insulator's conduction edge less the channel's. By our own rule, the glass's valence edge passes over one filled level for every 20 anions, which in oxides usually puts it 0.2 to 0.7 eV under the highest, and with nitrogen can put it further. Its conduction edge passes over up to as many empty levels that are spread over fewer than ten atoms.", "notes_on_the_results": {"caveats": ["Half or more of this design's stacks partly crystallised, so its mean barriers aren't those of a wholly amorphous insulator."]}, "run_times": ["r²SCAN and HSE06 on the channel's crystal (4 atoms): 11 s on 16 vCPUs (Intel Xeon).", "melt, quench and vibrations of the glass with PET-MAD, 6 runs (115 atoms): 1,669 to 2,412 s each on 4 vCPUs (AMD EPYC).", "r²SCAN relaxation of the glass in the DFT code, 6 runs (115 atoms): 158 to 982 s each on 16 vCPUs (Intel Xeon).", "levels of the glass in the DFT code, once with HSE06 and twice with dielectric-dependent PBE0, 6 runs (115 atoms): 371 to 755 s each on 16 vCPUs (AMD EPYC, Intel Xeon).", "melt and quench of the insulator on the channel with PET-MAD, 10 runs (292 atoms): 923 to 1,870 s each on 16 vCPUs (AMD EPYC, Intel Xeon).", "r²SCAN relaxation of the stack in the DFT code, 10 runs (382 atoms): 639 to 1,690 s each on 16 vCPUs (Intel Xeon)."]}